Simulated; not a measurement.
{"formula": "CsFeHfS3", "space_group": "P-1", "property": "Bader charges", "method": {"name": "r²SCAN, with Bader's analysis of the density", "program": "our DFT code", "known_error": "In our tests on over 100 crystals, our DFT code's and VASP's mean charges of an element differed by 0.01 e in the median, and by about 0.3 e at most, in perchlorates, where our DFT code's match a calculation with all the electrons."}, "notes": ["Sites are numbered by element in the order of the structure's list, and are given only where an element's atoms differ by 0.05 e or more.", "A Bader charge is not an oxidation state: in a salt it's usually smaller, and in an alloy it also counts how the atoms share the space.", "Our own script averages the atoms' charges, and gives any maximum of the density on a bond between two like atoms of a non-metal or metalloid to those atoms.", "The values leave out spin–orbit coupling.", "The remaining notes are on the crystal's structure and ground state.", "r²SCAN's large moments can open a gap in a chalcogenide or pnictide of Fe, Co or Ni that is really a metal, as FeSe is, though a real gap may also be over twice as wide.", "r²SCAN can choose the wrong magnetic order, or give one to a crystal that really has none.", "r²SCAN puts the magnetic metals Cr, Fe and Co too low in energy beside many of their compounds, so this crystal's energy above the hull may be too high."], "values": {"mean_charges_e": {"Cs": 0.82, "Fe": 0.69, "Hf": 2.14, "S": -1.21}, "charges_of_unlike_sites_e": {"Hf1": 2.11, "Hf2": 2.17, "S1": -1.15, "S2": -1.26, "S3": -1.23, "S4": -1.23, "S5": -1.25, "S6": -1.17}, "mean_basin_volumes_Å3": {"Cs": 35.6, "Fe": 12.4, "Hf": 12.5, "S": 28.3}}, "structure": {"cell": {"a": 7.489, "b": 9.102, "c": 9.724, "alpha": 116.29, "beta": 90.3, "gamma": 90.2}, "sites": [["Cs", "2i", 0.1234, 0.2685, 0.248], ["Cs", "2i", 0.3763, 0.7315, 0.7544], ["Fe", "2i", 0.1077, 0.4224, 0.9037], ["Fe", "2i", 0.3645, 0.5931, 0.1085], ["Hf", "2i", 0.1255, 0.8106, 0.3381], ["Hf", "2i", 0.3854, 0.1814, 0.6567], ["S", "2i", 0.1255, 0.7171, 0.0487], ["S", "2i", 0.1276, 0.9812, 0.6399], ["S", "2i", 0.1298, 0.3681, 0.6463], ["S", "2i", 0.3732, 0.6319, 0.3614], ["S", "2i", 0.3743, 0.023, 0.3594], ["S", "2i", 0.374, 0.3057, 0.9487]], "relaxed_in": "r²SCAN", "starting_structure": "a calculated one from the Alexandria database"}, "ground_state": {"method": "r²SCAN", "program": "our DFT code", "energy_above_hull_meV_per_atom": 23, "magnetic_order": "antiferromagnetic"}, "notes_on_the_results": {"notes": ["The basins leave out 2% of the cell, where the density is under 0.001 electrons per bohr³.", "The remaining notes are on the crystal's structure and ground state.", "The crystal's relaxation began in space group P2_1/m with 12 atoms in the primitive cell, and didn't keep that symmetry."]}, "run_times": {"this_property": ["Our DFT code, r²SCAN single point with Bader charges (48 atoms, 36 k-points, spin-polarised): 2.9 min on 16 vCPUs (Intel Xeon)."]}}